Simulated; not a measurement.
{"formula": "C13H11CuN3O2S", "space_group": "P-1", "property": "magnetic ground state among collinear orders", "method": {"name": "r²SCAN+rVV10", "program": "dft", "known_error": "On insulators without a U in our tests, it told rightly whether a magnet has a net moment or is an antiferromagnet in 124 of 135, missed measured ordered moments by 0.4 μB on average, and gave an order to 9 of 22 that really have none. Its competing phases and elements may have used any of our builds. Put on one zero, their energies agreed within 0.13 meV per atom in nine of ten, but about one magnetic run in fifty ended in another state."}, "notes": ["The moments are spins alone, and a site's is that within a sphere whose radius is about 0.4 of its atom's shortest bond.", "A label such as O1 counts that element's sites, in the structure's order.", "r²SCAN binds monovalent Cu in oxides too weakly against divalent Cu and the metal, by about 0.1 eV for each Cu atom in our test against measurement. So it makes Cu₂O unstable against CuO and Cu, though the real one is stable.", "Without a U, the gap in r²SCAN+rVV10 of a compound with moments on an open d shell can be several times too narrow."], "caution": "Some of these results are doubtful; see the notes after them.", "values": {"magnetic_order": "ferromagnetic", "kind_of_order_is_decided_in_this_method": false, "net_moment_μB_per_formula_unit": 1.0, "magnetisation_T": 0.038, "site_moments_μB": {"Cu": 0.68, "O1": 0.08, "N1": 0.05, "N2": 0.05}, "list_of_orders": [{"order": "spins opposed in none of the Cu–Cu pairs at 2.94 Å, all at 7.11 Å, none at 7.51 Å and all at 8.34 Å", "energy_meV_per_magnetic_atom": 0.0}, {"order": "spins opposed in none of the Cu–Cu pairs at 2.94 Å, all at 7.11 Å, none at 7.51 Å and none at 8.34 Å", "energy_meV_per_magnetic_atom": 0.0}, {"order": "parallel spins", "energy_meV_per_magnetic_atom": 0}, {"order": "spins opposed in none of the Cu–Cu pairs at 2.94 Å, none at 7.11 Å, none at 7.51 Å and all at 8.34 Å", "energy_meV_per_magnetic_atom": 0.0}, {"order": "spins opposed in all of the Cu–Cu pairs at 2.94 Å, all at 7.11 Å, all at 7.51 Å and none at 8.34 Å", "energy_meV_per_magnetic_atom": 3.7}]}, "structure": {"cell": {"a": 8.072, "b": 9.283, "c": 9.251, "alpha": 68.74, "beta": 72.22, "gamma": 79.79}, "sites": [["Cu", "2i", 0.0819, 0.3415, 0.0488], ["C", "2i", 0.0466, 0.8611, 0.2397], ["C", "2i", 0.0858, 0.1677, 0.6154], ["C", "2i", 0.0835, 0.0166, 0.1532], ["C", "2i", 0.1236, 0.8935, 0.6584], ["C", "2i", 0.1449, 0.7424, 0.178], ["C", "2i", 0.1703, 0.0446, 0.5658], ["C", "2i", 0.2191, 0.0533, 0.0079], ["C", "2i", 0.2768, 0.7775, 0.0402], ["C", "2i", 0.3192, 0.9341, 0.9524], ["C", "2i", 0.3536, 0.3744, 0.2356], ["C", "2i", 0.3811, 0.2435, 0.8026], ["C", "2i", 0.4599, 0.9784, 0.815], ["C", "2i", 0.4915, 0.1326, 0.7415], ["O", "2i", 0.1177, 0.5324, 0.8617], ["O", "2i", 0.184, 0.5876, 0.535], ["N", "2i", 0.0008, 0.8635, 0.7965], ["N", "2i", 0.2486, 0.2049, 0.9324], ["N", "2i", 0.2623, 0.3809, 0.1557], ["H", "2i", 0.1168, 0.2859, 0.5442], ["H", "2i", 0.114, 0.6234, 0.245], ["H", "2i", 0.1565, 0.5499, 0.6527], ["H", "2i", 0.1847, 0.7953, 0.6196], ["H", "2i", 0.2286, 0.5687, 0.849], ["H", "2i", 0.2729, 0.0633, 0.455], ["H", "2i", 0.2731, 0.5142, 0.4986], ["H", "2i", 0.3537, 0.6861, -0.0035], ["H", "2i", 0.4031, 0.3658, 0.7469], ["H", "2i", 0.3994, 0.828, 0.3622], ["H", "2i", 0.4578, 0.1109, 0.2285], ["S", "2i", 0.4825, 0.3604, 0.3465]], "relaxed_in": "r²SCAN+rVV10", "starting_structure": "a measured one from the Crystallography Open Database"}, "ground_state": {"method": "r²SCAN+rVV10", "program": "dft", "energy_above_hull_meV_per_atom": 207}, "notes_on_the_results": {"notes": ["By their coarse meshes of k-points, the list's energies can be several meV off.", "Its volume ends 6% smaller than in the measured structure from which it began. The calculation leaves out thermal and zero-point expansion.", "The magnetic order is undecided, since the lowest states are too close to rank with confidence. One of them has opposed spins and no net moment, and the values are for another.", "This is the lowest state found from 17 collinear starts. The list's distances and energies, per Cu, are from rougher runs with fewer k-points, on the structure relaxed from parallel spins. With the full k-points, and relaxed only where that promised a gain, the best other state lies within 0.1 meV per Cu of it. The list leaves out further states, from 0.0 up."]}}